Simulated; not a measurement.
{"formula": "LaPtIn", "space_group": "P-62m", "property": "electric field gradients and quadrupole couplings", "method": {"name": "r²SCAN", "program": "dft", "known_error": "In our tests on 74 crystals, 83 quadrupole couplings of various elements lay typically 10% from the measured ones, and within 25% four times in five, though small ones can be far off."}, "notes": ["The gradients are for atoms at rest. Vzz is the tensor's principal value of largest size. A coupling is the size of eQVzz/h, for the isotope's tabulated quadrupole moment Q (Stone, IAEA, INDC(NDS)-0833, 2021). A site's number counts its element's sites in the structure's order.", "Spin–orbit coupling is left out, which can move the gradients at and beside Pt and In. In our tests it moved some heavy elements' by next to nothing, and Bi's in Bi₂Se₃ by over half."], "caution": "Some of these results are doubtful; see the notes after them.", "structure": {"cell": {"a": 7.774, "c": 4.129}, "sites": [["La", "3f", 0.4137, 0, 0], ["Pt", "1a", 0, 0, 0], ["Pt", "2d", "1/3", "2/3", 0.5], ["In", "3g", 0.7535, 0, 0.5]], "relaxed_in": "r²SCAN", "starting_structure": "a calculated one from the Materials Project"}, "values": {"sites": {"La": {"Vzz_1e21_V_per_m2": -4.26, "asymmetry": 0.81, "isotope": "139La", "quadrupole_coupling_size_MHz": 21.2, "highest_NQR_line_MHz": 4.23}, "Pt1": {"Vzz_1e21_V_per_m2": null}, "Pt2": {"Vzz_1e21_V_per_m2": null}, "In": {"Vzz_1e21_V_per_m2": -1.44, "asymmetry": 0.28, "Vzz_axis": "along c", "isotope": "115In", "quadrupole_coupling_size_MHz": 26.9, "highest_NQR_line_MHz": 4.45}}}, "ground_state": {"method": "r²SCAN", "program": "dft", "energy_above_hull_meV_per_atom": 0, "magnetic_order": "none"}, "notes_on_the_results": {"notes": ["In 10²¹ V/m², Vzz comes out as +7.62 (asymmetry 0.00) at Pt1 and +39.4 (asymmetry 0.00) at Pt2. That isn't given as a value, since it's what is left of large parts that cancel, on which our codes have disagreed.", "At In, a coarser mesh of k-points changes the gradient by 6%.", "By Löwdin's projections, In's p orbital along the axis of Vzz holds 0.75 electrons, and the two across it 0.73 each on average. These counts move charge from anions to cations, so they compare only between sites with like neighbours, and to about 0.03 electron. So small an imbalance says little about the gradient.", "At La, a coarser mesh of k-points may change the gradient by up to a quarter, or by 0.04 × 10²¹ V/m² where it is small.", "Where the asymmetry is near 1, Vzz's sign and axis say little.", "The remaining notes are on the crystal's structure and ground state.", "Learned potentials relaxed some other structures of this formula and put them higher, and DFT didn't calculate them, so one may still be lower."]}, "run_times": {"this_property": ["r²SCAN single point with electric field gradients (9 atoms, 2,420 k-points): 31 s on 16 vCPUs (Intel Xeon).", "r²SCAN single point with electric field gradients (9 atoms, 1,024 k-points): 22 s on 4 vCPUs (AMD EPYC).", "r²SCAN single point (9 atoms, 588 k-points): 21 s on 4 vCPUs (AMD EPYC).", "Together these used 11 vCPU-minutes."]}}